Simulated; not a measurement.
{"formula": "Bi4In2S9", "space_group": "P-3c1", "property": "phonon spectrum", "method": {"name": "harmonic phonons by finite displacements in r²SCAN+rVV10", "program": "The DFT code for the forces and phonopy 4.13 for the interpolation, with our own scripts for the force constants and sums", "known_error": "In our tests of r²SCAN on insulators without moments, the highest optical frequency at Γ, without any longitudinal shift, was typically 1.3% from the measured one (91 crystals) and the entropy at 298 K 1.2% (62), with nine in ten within about 6 and 4%, but one soft polar mode was 30% too low."}, "notes": ["The force constants are from frozen waves at 4 distinct wavevectors, on a superlattice that is at least 13 Å across.", "The LO–TO splitting is from Born charges and ε∞ found by perturbation theory with r²SCAN.", "The sums over the modes are given whether or not the crystal survives to each temperature, and leave out anharmonicity and thermal expansion.", "An instability between the calculated wavevectors could be missed, as could a weak one to a uniform strain.", "The Debye temperature is that of a Debye spectrum with the same mean frequency, and can lie far from the usual one, which rests on the sound waves.", "The dispersion's lines are in the reciprocal axes of the conventional cell, and run from Γ up to the wave that doubles the primitive cell. A point with * is interpolated, which is least sure for the lowest branches, and can make a real mode imaginary. At ζ = 0 the longitudinal modes have their shift for that direction.", "The vibrations are calculated without spin–orbit coupling, which can shift them with such heavy atoms.", "The remaining notes are on the crystal's structure and ground state.", "The ground state's band edges weren't searched for again with spin–orbit coupling, so its gap with that may be too wide. The ground state's two gaps alone don't show whether spin–orbit coupling has inverted the bands.", "Without spin–orbit coupling, the gap in r²SCAN+rVV10 of a compound of Pb, Bi or Po can be far wider than the real one, as it is in PbTe and Bi₂Te₃.", "With spin–orbit coupling a gap in r²SCAN+rVV10 is usually too narrow, unless the bands are inverted, so it needn't be nearer the real one than the gap without."], "structure": {"cell": {"a": 6.896, "c": 18.559}, "sites": [["Bi", "4d", "1/3", "2/3", 0.02], ["Bi", "4d", "1/3", "2/3", 0.3137], ["In", "4c", 0, 0, 0.1509], ["S", "6f", 0.2833, 0, 0.25], ["S", "12g", 0.0316, 0.348, 0.9142]], "relaxed_in": "r²SCAN+rVV10", "starting_structure": "a calculated one from the Alexandria database"}, "values": {"has_imaginary_modes": false, "highest_frequency_cm-1": 312, "optical_frequencies_at_gamma_cm-1": [31, 31, 34, 34, 42, 42, 45, 47, 52, 52, 52, 53, 55, 65, 65, 67, 68, 73, 73, 78, 88, 88, 98, 98, 107, 107, 114, 115, 116, 116, 121, 121, 122, 122, 123, 124, 134, 134, 137, 137, 141, 142, 142, 142, 151, 154, 154, 157, 157, 164, 166, 177, 177, 177, 177, 187, 187, 203, 210, 210, 213, 213, 225, 225, 226, 235, 241, 241, 250, 251, 251, 259, 259, 261, 271, 271, 271, 271, 274, 274, 290, 292, 300, 306, 308, 311, 312], "frequencies_at_zone_boundary_cm-1": {"A": [18, 18, 18, 18, 34, 34, 40, 40, 40, 40, 46, 46, 53, 53, 58, 58, 58, 58, 66, 66, 81, 81, 81, 81, 98, 98, 104, 104, 104, 104, 117, 117, 117, 117, 123, 123, 130, 130, 130, 130, 138, 138, 140, 140, 140, 140, 154, 154, 154, 154, 159, 159, 166, 166, 178, 178, 178, 178, 194, 194, 194, 194, 226, 226, 226, 226, 230, 230, 243, 243, 243, 243, 256, 256, 266, 266, 266, 266, 273, 273, 273, 273, 291, 291, 300, 300, 307, 307, 312, 312], "M": [30, 30, 32, 36, 38, 39, 39, 42, 42, 46, 46, 47, 48, 50, 50, 54, 56, 61, 62, 65, 81, 81, 85, 90, 93, 94, 99, 101, 104, 106, 109, 114, 116, 122, 123, 124, 124, 126, 129, 132, 132, 135, 136, 140, 142, 144, 145, 147, 154, 154, 155, 158, 165, 166, 170, 176, 182, 182, 185, 191, 198, 200, 203, 204, 210, 218, 222, 231, 234, 234, 235, 244, 246, 250, 255, 258, 265, 268, 277, 279, 283, 287, 291, 295, 296, 297, 299, 300, 306, 307], "L": [31, 31, 34, 34, 38, 38, 42, 42, 43, 43, 44, 44, 49, 49, 53, 53, 60, 60, 67, 67, 74, 74, 88, 88, 92, 92, 103, 103, 106, 106, 114, 114, 117, 117, 124, 124, 124, 124, 130, 130, 132, 132, 139, 139, 141, 141, 148, 148, 152, 152, 157, 157, 168, 168, 172, 172, 181, 181, 187, 187, 197, 197, 205, 205, 217, 217, 224, 224, 235, 235, 242, 242, 244, 244, 256, 256, 267, 267, 279, 279, 284, 284, 294, 294, 297, 297, 299, 299, 307, 307]}, "dispersion_cm-1": {"(ζ, 0, 0)": {"ζ = 0": [0, 0, 0, 31, 31, 34, 34, 42, 43, 45, 47, 52, 53, 53, 53, 55, 65, 65, 67, 68, 73, 77, 78, 88, 88, 98, 100, 107, 107, 114, 115, 116, 116, 121, 122, 122, 122, 123, 124, 134, 134, 137, 137, 141, 141, 142, 143, 151, 154, 157, 157, 157, 164, 167, 177, 177, 177, 187, 187, 203, 209, 210, 213, 213, 225, 225, 226, 235, 241, 241, 250, 251, 251, 252, 259, 261, 268, 271, 271, 271, 273, 274, 290, 292, 297, 301, 306, 308, 311, 312], "ζ = 1/4*": [22, 23, 30, 37, 38, 38, 39, 40, 45, 46, 51, 53, 53, 55, 57, 57, 58, 62, 62, 66, 70, 77, 79, 83, 91, 91, 97, 101, 103, 111, 114, 120, 121, 122, 125, 125, 127, 129, 130, 134, 135, 138, 138, 140, 144, 145, 145, 147, 155, 156, 158, 159, 161, 166, 176, 177, 181, 182, 189, 191, 194, 200, 204, 208, 209, 217, 230, 230, 232, 233, 241, 241, 251, 251, 259, 263, 268, 270, 275, 276, 280, 281, 292, 295, 298, 302, 304, 305, 309, 309], "ζ = 1/2": [30, 30, 32, 36, 38, 39, 39, 42, 42, 46, 46, 47, 48, 50, 50, 54, 56, 61, 62, 65, 81, 81, 85, 90, 93, 94, 99, 101, 104, 106, 109, 114, 116, 122, 123, 124, 124, 126, 129, 132, 132, 135, 136, 140, 142, 144, 145, 147, 154, 154, 155, 158, 165, 166, 170, 176, 182, 182, 185, 191, 198, 200, 203, 204, 210, 218, 222, 231, 234, 234, 235, 244, 246, 250, 255, 258, 265, 268, 277, 279, 283, 287, 291, 295, 296, 297, 299, 300, 306, 307]}, "(ζ, ζ, 0)": {"ζ = 0": [0, 0, 0, 31, 31, 34, 34, 42, 43, 45, 47, 52, 53, 53, 53, 55, 65, 65, 67, 68, 73, 77, 78, 88, 88, 98, 100, 107, 107, 114, 115, 116, 116, 121, 122, 122, 122, 123, 124, 134, 134, 137, 137, 141, 141, 142, 143, 151, 154, 157, 157, 157, 164, 167, 177, 177, 177, 187, 187, 203, 209, 210, 213, 213, 225, 225, 226, 235, 241, 241, 250, 251, 251, 252, 259, 261, 268, 271, 271, 271, 273, 274, 290, 292, 297, 301, 306, 308, 311, 312], "ζ = 1/3*": [27, 35, 35, 35, 38, 39, 39, 40, 46, 46, 46, 46, 48, 49, 49, 58, 58, 60, 64, 70, 70, 75, 75, 80, 97, 103, 106, 106, 109, 109, 115, 115, 122, 122, 125, 125, 126, 127, 128, 133, 133, 135, 136, 136, 144, 144, 146, 154, 156, 156, 159, 159, 170, 173, 175, 175, 181, 182, 182, 191, 191, 198, 200, 210, 210, 215, 216, 216, 228, 228, 238, 241, 241, 243, 243, 252, 254, 276, 279, 281, 281, 292, 292, 292, 301, 301, 302, 305, 306, 306], "ζ = 1/2": [30, 30, 32, 36, 38, 39, 39, 42, 42, 46, 46, 47, 48, 50, 50, 54, 56, 61, 62, 65, 81, 81, 85, 90, 93, 94, 99, 101, 104, 106, 109, 114, 116, 122, 123, 124, 124, 126, 129, 132, 132, 135, 136, 140, 142, 144, 145, 147, 154, 154, 155, 158, 165, 166, 170, 176, 182, 182, 185, 191, 198, 200, 203, 204, 210, 218, 222, 231, 234, 234, 235, 244, 246, 250, 255, 258, 265, 268, 277, 279, 283, 287, 291, 295, 296, 297, 299, 300, 306, 307]}, "(0, 0, ζ)": {"ζ = 0": [0, 0, 0, 31, 31, 34, 34, 42, 42, 45, 47, 52, 53, 53, 53, 55, 65, 65, 67, 68, 73, 73, 78, 88, 88, 98, 98, 107, 107, 114, 116, 116, 117, 121, 121, 122, 122, 124, 134, 134, 137, 137, 141, 141, 142, 142, 150, 154, 154, 157, 157, 164, 165, 167, 177, 177, 177, 177, 187, 187, 210, 210, 213, 213, 225, 225, 226, 235, 241, 241, 250, 251, 251, 259, 259, 260, 271, 271, 271, 271, 274, 274, 290, 292, 300, 301, 306, 308, 312, 312], "ζ = 1/4*": [9, 9, 18, 26, 26, 37, 37, 41, 41, 45, 47, 48, 53, 54, 54, 54, 63, 63, 65, 67, 76, 76, 85, 85, 86, 101, 101, 107, 107, 109, 116, 116, 117, 118, 118, 126, 126, 127, 133, 133, 137, 138, 138, 140, 142, 142, 153, 153, 154, 156, 156, 163, 165, 167, 175, 175, 180, 180, 188, 188, 203, 203, 220, 220, 226, 226, 227, 233, 241, 241, 248, 248, 252, 259, 262, 262, 270, 270, 272, 272, 274, 274, 290, 292, 300, 300, 306, 307, 312, 312], "ζ = 1/2": [18, 18, 18, 18, 34, 34, 40, 40, 40, 40, 46, 46, 53, 53, 58, 58, 58, 58, 66, 66, 81, 81, 81, 81, 98, 98, 104, 104, 104, 104, 117, 117, 117, 117, 123, 123, 130, 130, 130, 130, 138, 138, 140, 140, 140, 140, 154, 154, 154, 154, 159, 159, 166, 166, 178, 178, 178, 178, 194, 194, 194, 194, 226, 226, 226, 226, 230, 230, 243, 243, 243, 243, 256, 256, 266, 266, 266, 266, 273, 273, 273, 273, 291, 291, 300, 300, 307, 307, 312, 312]}}, "density_of_states": {"bin_width_cm-1": 20, "percent_of_modes": [0, 7, 12, 6, 4, 7, 12, 9, 5, 6, 4, 5, 5, 5, 6, 5]}, "mean_frequency_cm-1": 155, "mean_frequency_by_element_cm-1": {"Bi": 75, "In": 109, "S": 201}, "debye_temperature_of_the_mean_frequency_K": 297, "widest_gap_cm-1": 0, "zero_point_energy_meV_per_atom": 28.8, "vibrational_free_energy_meV_per_atom": {"50 K": 28, "100 K": 22, "200 K": -1, "298 K": -35, "600 K": -182, "1000 K": -437}, "vibrational_entropy_J_per_K_mol_atoms": {"50 K": 6.2, "100 K": 15.0, "200 K": 28.6, "298 K": 37.7, "600 K": 54.6, "1000 K": 67.3}, "isochoric_heat_capacity_J_per_K_mol_atoms": {"50 K": 9.1, "100 K": 16.6, "200 K": 22.0, "298 K": 23.5, "600 K": 24.6, "1000 K": 24.8}, "isochoric_specific_heat_at_298_K_J_per_g_K": 0.261, "mean_on_site_force_constant_N_per_m": {"Bi": 95, "In": 101, "S": 86}, "rms_displacement_along_one_axis_at_298_K_Å": {"Bi": 0.119, "In": 0.116, "S": 0.119}, "rms_displacement_along_one_axis_at_0_K_Å": {"Bi": 0.038, "In": 0.043, "S": 0.057}, "rms_displacement_by_axis_at_298_K_Å": {"Bi": {"c": 0.116, "perpendicular to c": 0.12}, "In": {"c": 0.121, "perpendicular to c": 0.113}, "S": {"c": 0.123, "perpendicular to c": 0.116}}}, "ground_state": {"method": "r²SCAN+rVV10", "program": "dft", "energy_above_hull_meV_per_atom": 69, "magnetic_order": "none"}, "notes_on_the_results": {"notes": ["The optical frequencies at Γ are without the shift of the longitudinal modes, which takes none above the highest.", "The zone's boundary is listed only where a wave doubles the cell. The softest mode there has 64% of its kinetic energy on Bi, 20% on S and 17% on In, and moves the atoms mostly perpendicular to c.", "The spectrum has no gap wider than 6 cm⁻¹."]}, "run_times": {"this_property": ["r²SCAN+rVV10 single point, 71 runs: from 21 s (30 atoms, 72 k-points) to 4.6 min (60 atoms, 36 k-points) on 16 vCPUs (AMD EPYC), summing to 2.7 h.", "r²SCAN DFPT permittivity and Born charges with their ground state (30 atoms, 36 k-points, further k-points of its own for the field's response): 2.1 min on 16 vCPUs (Intel Xeon).", "phonopy, phonon spectrum and thermal properties from given force constants (30 atoms): 6 s on 4 vCPUs (AMD EPYC).", "phonopy, phonon density of states from given force constants (30 atoms): 3 s on 4 vCPUs (AMD EPYC).", "phonopy, phonon dispersion from given force constants (30 atoms): 2 s on 4 vCPUs (AMD EPYC).", "Together these used 43 vCPU-hours."]}}